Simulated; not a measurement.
{"material": "amorphous Sc₀.₆La₀.₄O₁.₅ on 4H-SiC", "family": "amorphous insulators on GaN and silicon carbide", "design": {"channel": "4H-SiC", "host": "Sc", "guest": "La", "share": 0.4, "nitrogen": 0}, "what": "one cell of amorphous Sc₀.₆La₀.₄O₁.₅", "formula": "La16Sc24O60", "method": "Quenched from the melt with the learned potential PET-MAD, which also gave the vibrations, and relaxed with its cell in r²SCAN (our DFT code). The gap with vibrations is from one snapshot, so its difference from the gap at rest is noisy. A gap is at Γ. It passes over one filled level for every 20 anions, and up to as many empty ones that are spread over fewer than ten atoms. The optical permittivity is from r²SCAN in VASP.", "check_against_measurements": {"summary": "Barriers for holes were compared with 18 photoemission values from three groups, mostly of simple oxides on GaN. A change of insulator within one group's values was 0.63 eV off, against 1.03 eV for predicting no change, but among the metal oxides alone it was hardly better than predicting no change. Barriers for electrons failed the same check (1.6 eV off, no better than no change), and oxynitrides, the interface's own dipole and the other properties are unchecked.", "properties": {"barrier for holes": {"bar": "missed, with an error in a change of 0.63 eV, where 0.5 was allowed and predicting no change gives 1.03", "least_change_taken_as_resolved": "0.65 eV"}}, "failed": {"barrier for electrons": "an error in a change of 1.63 eV, against a bar of 0.50 and 1.60 for predicting no change"}}, "known_limit": "Against 12 measured cases on GaN and SiC, ten of this method's conduction edges were within about 0.8 eV, as often high as low. MgO's was about 3 eV too low, and that of an oxide of Al and Ti 1.5 eV too high. So a change in the barrier for electrons between insulators was no better than predicting none.", "caveats": ["By our own rule, a cell is partly crystallised if its cations' strongest Bragg peak is over half a perfect crystal's. Glassy ones have 0.15 to 0.4 of it, and some lie between.", "The hybrid's gaps of these glasses can miss those of real films by about 2 eV either way. Silica's is 9.9 eV against a measured 8.9 (Afanas'ev and Stesmans, 2000), and MgO's barriers on GaN are 2.3 eV for holes and 0.1 for electrons, against a measured 1.2 and 2.8 (Supardan and colleagues, 2019)."], "quench_ps": 13.8, "partly_crystallised": false, "density_g_cm3": 4.858, "optical_permittivity_zz": 4.177, "gap_ev": {"r2scan": 4.235, "hse06": 5.308, "dielectric_dependent_pbe0": 5.959, "dielectric_dependent_pbe0_with_vibrations": 5.622}, "cations": {"La": {"anions_around": 6.812, "median_bond_angstrom": 2.468}, "Sc": {"anions_around": 5.542, "median_bond_angstrom": 2.103}}, "largest_force_left_ev_angstrom": 0.014, "structure_from_learned_potential": {"lattice_angstrom": [[11.485, 0.0, 0.0], [0.0, 11.485, 0.0], [0.0, 0.0, 11.485]], "sites_fractional": [["O", 0.8847, 0.568, 0.5816], ["Sc", 0.6995, 0.553, 0.9021], ["O", 0.0055, 0.9935, 0.3532], ["O", 0.1219, 0.6777, 0.7009], ["Sc", 0.8873, 0.5692, 0.1476], ["Sc", 0.4028, 0.0372, 0.3726], ["O", 0.4523, 0.9272, 0.5074], ["Sc", 0.9808, 0.3302, 0.2978], ["O", 0.3496, 0.6925, 0.5911], ["O", 0.0398, 0.2155, 0.1823], ["La", 0.8414, 0.8096, 0.9518], ["O", 0.1835, 0.2742, 0.6158], ["Sc", 0.1512, 0.5669, 0.2058], ["O", 0.0321, 0.4516, 0.7752], ["O", 0.8225, 0.4113, 0.0665], ["La", 0.4313, 0.7507, 0.4008], ["La", 0.1053, 0.0894, 0.5247], ["Sc", 0.7404, 0.2733, 0.9522], ["O", 0.548, 0.1404, 0.3401], ["La", 0.7286, 0.8061, 0.6475], ["O", 0.8861, 0.6045, 0.8956], ["O", 0.3469, 0.0684, 0.7067], ["Sc", 0.9639, 0.6196, 0.7304], ["La", 0.6807, 0.5478, 0.4348], ["O", 0.5232, 0.8788, 0.2453], ["O", 0.5291, 0.213, 0.554], ["O", 0.7582, 0.6673, 0.0875], ["O", 0.5792, 0.5052, 0.772], ["O", 0.6633, 0.7164, 0.841], ["Sc", 0.4726, 0.2981, 0.3976], ["Sc", 0.8441, 0.0669, 0.7634], ["O", 0.7078, 0.2129, 0.1132], ["La", 0.2433, 0.2359, 0.1558], ["O", 0.4434, 0.811, 0.7828], ["O", 0.0033, 0.6672, 0.2447], ["O", 0.7982, 0.727, 0.4072], ["O", 0.0281, 0.7695, 0.4672], ["O", 0.3697, 0.3869, 0.5204], ["O", 0.2846, 0.5921, 0.1026], ["Sc", 0.3799, 0.9122, 0.1373], ["Sc", 0.4834, 0.649, 0.7112], ["La", 0.9233, 0.3598, 0.6116], ["La", 0.4486, 0.4895, 0.1679], ["O", 0.3061, 0.901, 0.3101], ["O", 0.8003, 0.1942, 0.6583], ["O", 0.1337, 0.4167, 0.2847], ["Sc", 0.8603, 0.8964, 0.3962], ["O", 0.8553, 0.4822, 0.3014], ["Sc", 0.131, 0.9666, 0.9815], ["Sc", 0.3576, 0.9034, 0.6498], ["O", 0.0372, 0.5137, 0.0694], ["O", 0.381, 0.0815, 0.1895], ["O", 0.2102, 0.1156, 0.9889], ["O", 0.032, 0.277, 0.4508], ["O", 0.8266, 0.2405, 0.3087], ["O", 0.0052, 0.0256, 0.6974], ["O", 0.2232, 0.8583, 0.0831], ["Sc", 0.2114, 0.3685, 0.4408], ["La", 0.7163, 0.1403, 0.4585], ["O", 0.2973, 0.1599, 0.4398], ["O", 0.7364, 0.3773, 0.527], ["O", 0.5879, 0.6732, 0.5687], ["La", 0.3867, 0.148, 0.8933], ["O", 0.7948, 0.9633, 0.5382], ["O", 0.1385, 0.5113, 0.5219], ["Sc", 0.4624, 0.4181, 0.8923], ["O", 0.3631, 0.56, 0.827], ["La", 0.1209, 0.8437, 0.2757], ["Sc", 0.949, 0.4471, 0.931], ["O", 0.3695, 0.3343, 0.0196], ["Sc", 0.0744, 0.8609, 0.7067], ["O", 0.8527, 0.1447, 0.9201], ["O", 0.9809, 0.9273, 0.0614], ["O", 0.4728, 0.7623, 0.0386], ["Sc", 0.183, 0.687, 0.5281], ["O", 0.351, 0.3532, 0.2878], ["O", 0.6825, 0.8883, 0.0479], ["La", 0.2926, 0.7144, 0.9378], ["O", 0.5546, 0.637, 0.2781], ["Sc", 0.9426, 0.6329, 0.4183], ["O", 0.232, 0.6731, 0.3501], ["O", 0.9121, 0.7897, 0.7453], ["O", 0.1704, 0.869, 0.8481], ["O", 0.7924, 0.3991, 0.8337], ["O", 0.5817, 0.2567, 0.8828], ["Sc", 0.6101, 0.7539, 0.1507], ["La", 0.2304, 0.4578, 0.7026], ["Sc", 0.5677, 0.8659, 0.9061], ["La", 0.5968, 0.0556, 0.1565], ["O", 0.7162, 0.9439, 0.8013], ["La", 0.626, 0.3248, 0.6901], ["O", 0.3879, 0.3175, 0.7595], ["O", 0.1953, 0.8936, 0.5809], ["O", 0.5935, 0.3948, 0.3084], ["O", 0.4713, 0.9905, 0.9885], ["Sc", 0.7346, 0.3504, 0.2153], ["La", 0.8948, 0.0896, 0.156], ["O", 0.7651, 0.9971, 0.2913], ["Sc", 0.3566, 0.2189, 0.6126], ["O", 0.5779, 0.4859, 0.0106]]}, "structure_after_r2scan": {"lattice_angstrom": [[11.531, 0.605, -0.025], [0.605, 11.286, 0.297], [-0.025, 0.297, 11.233]], "sites_fractional": [["O", 0.8756, 0.5711, 0.6292], ["Sc", 0.711, 0.5234, 0.8937], ["O", 0.0118, 0.955, 0.3436], ["O", 0.1401, 0.6811, 0.7471], ["Sc", 0.916, 0.5797, 0.1854], ["Sc", 0.4078, 0.0454, 0.3382], ["O", 0.4521, 0.9383, 0.4963], ["Sc", 0.9547, 0.3276, 0.3157], ["O", 0.3476, 0.6326, 0.6157], ["O", 0.0495, 0.1807, 0.2511], ["La", 0.8421, 0.826, 0.9632], ["O", 0.1912, 0.2902, 0.6393], ["Sc", 0.1857, 0.5468, 0.2254], ["O", 0.0526, 0.4538, 0.8059], ["O", 0.8681, 0.4158, 0.1286], ["La", 0.4279, 0.7549, 0.4162], ["La", 0.1112, 0.0764, 0.4583], ["Sc", 0.783, 0.2016, 0.9023], ["O", 0.5266, 0.1748, 0.2859], ["La", 0.7242, 0.7713, 0.6462], ["O", 0.8782, 0.5984, 0.909], ["O", 0.3408, 0.0768, 0.6859], ["Sc", 0.9775, 0.6242, 0.7561], ["La", 0.6902, 0.5413, 0.4295], ["O", 0.5225, 0.9335, 0.2364], ["O", 0.521, 0.2238, 0.5144], ["O", 0.7885, 0.7041, 0.1356], ["O", 0.5949, 0.4721, 0.7755], ["O", 0.639, 0.6887, 0.8372], ["Sc", 0.4483, 0.3323, 0.3529], ["Sc", 0.841, 0.0089, 0.7165], ["O", 0.7433, 0.196, 0.081], ["La", 0.2163, 0.2563, 0.1573], ["O", 0.4276, 0.8056, 0.782], ["O", 0.0313, 0.6557, 0.2845], ["O", 0.8018, 0.7288, 0.4397], ["O", 0.0187, 0.7641, 0.525], ["O", 0.3409, 0.3925, 0.488], ["O", 0.2669, 0.6581, 0.1117], ["Sc", 0.3767, 0.922, 0.1176], ["Sc", 0.4901, 0.6307, 0.731], ["La", 0.9243, 0.3458, 0.6572], ["La", 0.4652, 0.5667, 0.1403], ["O", 0.3039, 0.9078, 0.2959], ["O", 0.7963, 0.1844, 0.716], ["O", 0.1149, 0.3997, 0.2989], ["Sc", 0.8771, 0.882, 0.4287], ["O", 0.8774, 0.5017, 0.3514], ["Sc", 0.0772, 0.0019, 0.9541], ["Sc", 0.3591, 0.9153, 0.6442], ["O", 0.0671, 0.5167, 0.0841], ["O", 0.3491, 0.096, 0.1623], ["O", 0.1269, 0.1656, 0.9796], ["O", 0.0141, 0.2766, 0.4804], ["O", 0.8062, 0.2433, 0.3029], ["O", 0.9925, 0.018, 0.6188], ["O", 0.2221, 0.9045, 0.0458], ["Sc", 0.1709, 0.3702, 0.4693], ["La", 0.6886, 0.1289, 0.4203], ["O", 0.2883, 0.1792, 0.4103], ["O", 0.7475, 0.3732, 0.5491], ["O", 0.5781, 0.6662, 0.5718], ["La", 0.3048, 0.1498, 0.8704], ["O", 0.7735, 0.962, 0.5531], ["O", 0.1112, 0.5276, 0.5398], ["Sc", 0.4843, 0.3794, 0.9025], ["O", 0.3844, 0.5486, 0.8699], ["La", 0.1384, 0.8248, 0.2295], ["Sc", 0.9705, 0.442, 0.9644], ["O", 0.3841, 0.2805, 0.9995], ["Sc", 0.0736, 0.8613, 0.6798], ["O", 0.8965, 0.0438, 0.8986], ["O", 0.9909, 0.9003, 0.0785], ["O", 0.4924, 0.772, 0.0563], ["Sc", 0.194, 0.6844, 0.5297], ["O", 0.3391, 0.4235, 0.2247], ["O", 0.6691, 0.9171, 0.035], ["La", 0.2663, 0.7412, 0.9121], ["O", 0.5619, 0.6712, 0.2849], ["Sc", 0.9564, 0.6175, 0.46], ["O", 0.254, 0.6662, 0.3643], ["O", 0.9172, 0.8114, 0.7562], ["O", 0.1569, 0.9224, 0.8185], ["O", 0.8345, 0.3662, 0.8734], ["O", 0.6086, 0.2296, 0.8852], ["Sc", 0.6332, 0.8032, 0.1764], ["La", 0.2465, 0.4698, 0.7228], ["Sc", 0.5598, 0.8617, 0.8983], ["La", 0.5539, 0.1149, 0.0807], ["O", 0.695, 0.9208, 0.7909], ["La", 0.6153, 0.2956, 0.6746], ["O", 0.4062, 0.3113, 0.7479], ["O", 0.2168, 0.8689, 0.563], ["O", 0.5876, 0.4176, 0.2895], ["O", 0.4427, 0.0003, 0.9549], ["Sc", 0.7177, 0.3493, 0.1671], ["La", 0.9011, 0.072, 0.1826], ["O", 0.7747, 0.9804, 0.3026], ["Sc", 0.3577, 0.2261, 0.5863], ["O", 0.6113, 0.4512, 0.0265]]}, "run_times": ["r²SCAN and HSE06 on the channel's crystal in our DFT code (8 atoms): 8 s on 16 vCPUs (Intel Xeon).", "melt, quench and vibrations of the glass with PET-MAD, 6 runs (100 atoms): 1,692 to 2,012 s each on 4 vCPUs (AMD EPYC).", "r²SCAN relaxation of the glass in our DFT code, 6 runs (100 atoms): 200 to 399 s each on 16 vCPUs (AMD EPYC, Intel Xeon).", "levels of the glass in our DFT code, once with HSE06 and twice with dielectric-dependent PBE0, 6 runs (100 atoms): 235 to 506 s each on 16 vCPUs (AMD EPYC, Intel Xeon).", "melt and quench of the insulator on the channel with PET-MAD, 10 runs (275 atoms): 928 to 2,354 s each on 16 vCPUs (AMD EPYC, Intel Xeon).", "r²SCAN relaxation of the stack in our DFT code, 10 runs (371 atoms): 235 to 701 s each on 16 vCPUs (AMD EPYC, Intel Xeon)."]}